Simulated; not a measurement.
{"formula": "Ba2Ag2SbP", "space_group": "P-6m2", "property": "band gap", "method": {"name": "HSE06, without phonons or spin–orbit coupling, but for the values that name the coupling", "program": "dft", "known_error": "In our tests on 80 compounds of Cu or Ag, HSE06 missed the measured gap by 0.35 eV on average, and was usually too narrow."}, "notes": ["The change that spin–orbit coupling makes to the gap is from HSE06 made self-consistent with it.", "The remaining notes are on the crystal's structure and ground state.", "The ground state's two gaps alone don't show whether spin–orbit coupling has inverted the bands."], "structure": {"cell": {"a": 4.683, "c": 9.009}, "sites": [["Ba", "2g", 0, 0, 0.2375], ["Ag", "1c", "1/3", "2/3", 0], ["Ag", "1f", "2/3", "1/3", 0.5], ["Sb", "1d", "1/3", "2/3", 0.5], ["P", "1e", "2/3", "1/3", 0]], "relaxed_in": "r²SCAN+rVV10", "starting_structure": "a calculated one from the Open Quantum Materials Database"}, "values": {"band_gap_eV": 0.51, "gap_type": "indirect, but nearly direct", "valence_top_at": "Γ", "conduction_bottom_at": "M", "least_direct_gap_eV": 0.54, "least_direct_gap_at": "Γ", "band_gap_with_spin_orbit_eV": 0.37, "least_direct_gap_with_spin_orbit_eV": 0.4}, "ground_state": {"method": "r²SCAN+rVV10", "program": "dft", "energy_above_hull_meV_per_atom": 33, "band_gap_eV": 0.22, "band_gap_with_spin_orbit_eV": 0.11, "magnetic_order": "none"}, "run_times": {"this_property": ["HSE06 single point with band energies, 2 runs (6 atoms, 108 k-points): 21 s (bands at 2 k-points) and 31 s (bands at 3 k-points) on 16 vCPUs (AMD EPYC).", "HSE06+SOC single point (6 atoms, 108 k-points): 97 s on 16 vCPUs (AMD EPYC).", "HSE06+SOC single point with band energies, 2 runs (6 atoms, 108 k-points, bands at 3 k-points): 3.4 to 6.3 min each on 16 vCPUs (AMD EPYC).", "Together these used 3.2 vCPU-hours."]}}